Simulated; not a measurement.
{"title": "Sc dissolved in Ag", "series": ["Guests in Ag, on the host's site", "Sc in elemental metals, on the host's site"], "method": "Plane-wave PAW DFT in our DFT code, in a neutral periodic cell of the ideal crystal, of fixed size, at 0 K, with no zero-point energy or spin–orbit coupling. The learned potential PET-MAD-S 1.6 proposed starting structures, and gives none of the values. r²SCAN relaxed them with quicker settings: a 2×2×2 k-mesh, a smearing of 0.2 eV, coarser grids, larger cores for a host's late metals, and plane waves that fade out around 390 eV. r²SCAN's energies are single points at those structures, on a 6×6×6 mesh (interpolated from a coarser one) with that cutoff at 450 eV and a search for lower electronic and magnetic states, and are extrapolated from a smearing of 0.1 eV to none. PBEsol, RPBE and optB86b-vdW gave single points on the coarse mesh, with spin only where r²SCAN has moments and with those structures stretched to each one's own lattice, and take r²SCAN's correction for the mesh.", "definitions": "A solution energy is that of putting one guest atom in the crystal, and is positive where that costs energy. The guest comes from hexagonal close-packed Sc. A removed host atom joins the host. A relaxation volume is by how much the defect would swell a free crystal, from the cell's pressure. The strain energy is roughly what that swelling would take off the solution energy, and hasn't been taken off. A route's highest saddle includes the making of any vacancy, and so is its activation energy in equilibrium, along its easiest direction. Routes and sites that aren't listed aren't compared, and may be lower.", "known_errors": "These solution energies haven't been checked against measurements. In metals, solutes' activation energies by vacancies were on average 6% off the measured ones, and their differences 74%. That misses our mark for the differences. In tests, a final mesh 1.6 times as dense moved 9 solution energies by 0.03 eV on average (0.9% of their size, and 0.06 eV at most). Cells of twice the size moved 15 solution energies by 0.05 eV on average (1.4% of their size, and 0.19 eV at most). VASP in our DFT code's place moved 9 solution energies by 0.01 eV on average (0.3% of their size, and 0.03 eV at most).", "host": {"name": "Ag", "structure": "face-centred cubic", "space_group": "Fm-3m (225)", "r²SCAN lattice constants, Å": [4.105, 4.105, 4.105], "r²SCAN bulk modulus, GPa": 104, "supercell": "108 sites, at least 12.31 Å from their images"}, "sites": {"on the Ag site": {"solution energy, eV": {"r²SCAN": -0.53, "PBEsol": -1.01, "RPBE": -0.48, "optB86b-vdW": -0.8}, "agreement": "r²SCAN, PBEsol, RPBE and optB86b-vdW put it from -1.01 to -0.48 eV, a spread of 100% of r²SCAN's value.", "in r²SCAN": {"guest's nearest atoms' distances, Å": {"Ag": [2.92, 2.92, 2.92, 2.92, 2.92, 2.92, 2.92, 2.92, 2.92, 2.92, 2.92, 2.92]}, "guest's Bader charge, e": 1.62, "guest's Bader volume, Å³": 11.2, "guest's moment, μB": 0.0, "relaxation volume, Å³": 3.2, "those distances in the perfect crystal, Å": {"Ag": [2.9, 2.9, 2.9, 2.9, 2.9, 2.9, 2.9, 2.9, 2.9, 2.9, 2.9, 2.9]}, "guest's distance from the site, Å": 0.0, "largest move of a host atom, Å": 0.02, "strain energy of the fixed cell, eV": 0.0, "atoms around the guest (x y z from it, Å)": "Ag 0.00 -2.06 2.06; Ag -2.06 -2.06 0.00; Ag 2.06 -2.06 0.00; Ag 2.06 0.00 2.06; Ag -2.07 0.00 2.06; Ag 0.00 -2.06 -2.07; Ag 0.00 2.07 2.06; Ag 2.06 0.00 -2.07; Ag -2.06 0.00 -2.07; Ag -2.06 2.07 0.00; Ag 2.06 2.07 0.00; Ag 0.00 2.07 -2.07"}}}, "compared": {"each route's highest saddle over the guest on its lowest site, eV": {"by vacancies": {"r²SCAN": 1.42, "PBEsol": 1.74, "RPBE": 1.2, "optB86b-vdW": 1.59}}}, "run_times": ["r²SCAN relaxation of the perfect supercell, in our DFT code (108 atoms): 87 s on 16 vCPUs (AMD EPYC).", "r²SCAN single points at the full cutoff, on the fine mesh with a search for lower electronic states, and on the coarse mesh, in our DFT code, 2 runs (108 atoms): 44 to 50 s each on one H100.", "single points in PBEsol, RPBE, optB86b-vdW, in our DFT code, 2 runs (108 atoms): 10 to 12 s each on one H100.", "relaxations of a reference crystal or molecule in each functional, in our DFT code, 4 runs (1 to 2 atoms): 8 to 20 s each on 8 vCPUs (AMD EPYC, Intel Xeon).", "a search for single sites' forms with the learned potential PET-MAD-S 1.6, which only proposes structures (108 atoms): 70 s on 4 vCPUs (AMD EPYC).", "r²SCAN relaxations of one site, in our DFT code (108 atoms): 118 s on 8 vCPUs (AMD EPYC 9755)."]}